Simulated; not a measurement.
{"formula": "La2Y", "space_group": "R-3m", "property": "plasma frequency and Fermi velocity", "method": {"name": "r²SCAN", "program": "The DFT code and BoltzTraP2 26.3.1", "known_error": "In our tests on 28 metals, its plasma frequencies missed the measured ones by 13% in the median and were mostly too high, most of all in the magnets Fe and FeSn, at 1.7 and 2.6 times the measured."}, "notes": ["BoltzTraP2 interpolated the bands from 1572 irreducible k-points. The sums over the Fermi surface are at 300 K, without spin–orbit coupling. The plasma frequency is Drude's, unscreened. All electrons are taken to have one mean free path λ, which isn't calculated. Correlations that make electrons heavier are left out.", "These are the figures of the magnetic order that is given, and can change much with that order."], "caution": "The crystal's structure or ground state is in some doubt; see the notes after the results.", "structure": {"cell": {"a": 3.744, "c": 27.166}, "sites": [["La", "6c", 0, 0, 0.2229], ["Y", "3a", 0, 0, 0]], "relaxed_in": "r²SCAN", "starting_structure": "a calculated one from the Alexandria database"}, "values": {"plasma_frequency_eV": 3.18, "rms_fermi_velocity_1e5_m_per_s": 3.44, "resistivity_times_mean_free_path_1e-16_ohm_m2": 18.1, "lowest_plasma_frequency_eV": 3.1, "highest_plasma_frequency_eV": 3.35, "resistivity_times_mean_free_path_along_best_axis_1e-16_ohm_m2": 17.0, "resistivity_times_mean_free_path_along_worst_axis_1e-16_ohm_m2": 18.7, "spin_polarisation_of_current_percent": 20}, "ground_state": {"method": "r²SCAN", "program": "dft", "energy_above_hull_meV_per_atom": 47, "magnetic_order": "ferromagnetic"}, "notes_on_the_results": {"notes": ["The plasma frequency is 3.10 eV in the ab plane and 3.35 along c, with a root mean square of 3.18.", "The resistivity times λ is 18.7 × 10⁻¹⁶ Ω m² in the ab plane and 17.0 along c, with a harmonic mean of 18.1.", "The mean plasma frequency is 2.46 eV for the majority spin and 2.02 eV for the minority spin, which add in squares. In these sums the two spins have 0.66 and 0.55 states per eV and atom, with root-mean-square velocities of 3.60 and 3.23 × 10⁵ m/s. With one relaxation time, the current's spin polarisation is 20%, in favour of the majority spin.", "The remaining notes are on the crystal's structure and ground state.", "Another structure of this formula, one from Alexandria in space group Immm, lies 9 meV per atom below the crystal.", "DFT often gives a metal weak moments that the real one lacks, so this one's may not be real."]}, "run_times": {"this_property": ["r²SCAN single point with band energies, 7 runs (3 atoms, 3,136 k-points, spin-polarised): from 17 s (bands at 320 k-points) to 65 s (bands at 595 k-points) on 16 vCPUs, summing to 5.0 min.", "BoltzTraP2, band interpolation and Boltzmann transport, 4 runs (3 atoms): from 7 s (8 bands, 88 irreducible k-points) to 18 s (8 bands, 1,572 irreducible k-points) on 4 vCPUs (AMD EPYC), summing to 40 s.", "Together these used 83 vCPU-minutes."]}}